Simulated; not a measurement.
{"material": "amorphous SiO₂/largely crystalline HfO₂ with an oxide layer of 50% P and 50% Tc", "family": "dipole layers between amorphous silica and largely crystalline hafnia", "design": {"dopant": "P", "codopant": "Tc", "share": 50}, "added_cations_1e14_per_cm2": {"P": 3.63, "Tc": 3.63}, "method": "Learned potentials made this structure. NEP89 quenched the two films, and PET-MAD relaxed them, and then, with every mass set to 25 u, melted the middle of the stack at 5000 K, held it at 3200 K for 4.5 ps, cooled it to 1400 K in 9 ps and then to 100 K, and relaxed it. r²SCAN at 500 eV (PAW, Γ point, dipole correction) then relaxed it for up to 12 steps, towards 0.12 eV/Å. Atoms tagged 0 stayed where the potentials put them, and those tagged 2 moved as one body. The undoped stacks' and crystalline oxides' values were calculated beforehand in the DFT code, with the same PAW files. A threshold shift is the vacuum step of a blank, which is the same stack with a layer of HfO₂, less this stack's. In trials with P alone, no chain of bonds joined the silica to the hafnia in 3 of 16 cells. The shift of such a cell is that of two separate faces with the oxide between them, and not of a bonded gate stack. In trials with Tc alone, no chain of bonds joined the silica to the hafnia in 8 of 11 cells. The shift of such a cell is that of two separate faces with the oxide between them, and not of a bonded gate stack.", "check_against_measurements": "This method missed its check: for six elements, differences between mean shifts were 0.32 V off, where 0.25 was allowed and predicting no change gives 0.44. That supports a large change's direction, and not its size. The other quantities are unchecked. No measured shift was compared for P. No measured shift was compared for Tc.", "limits": "There is no silicon channel, gate metal or fixed charge, and the layer was put at the interface by hand. The potentials have no explicit long-range electrostatics. PET-MAD's energies favour large dipoles more than r²SCAN's do, so it probably exaggerates differences between layers. The slab's free faces can set its gap. The melt's height is fixed by an assumed volume for each oxide, which the added thickness mostly repeats.", "note": "This is one small glass. Its step scatters from glass to glass by 0.6 to 1.2 V, depending on the layer, so only the mean of many is a prediction. A state's shares are as the DFT code divides it among the atoms, and another division would give other shares.", "zero_of_the_shifts": "The blank only adds HfO₂ to HfO₂, which should shift nothing, yet its vacuum step lies 0.26 ± 0.05 V from that of the stack with no layer, for an unknown cause. So the zero of these shifts is unsure by about that much, and those from the blank were mostly more negative than the measured ones.", "left_out_of_the_mean_because": "the gap was under 0.2 eV", "r2SCAN": {"vacuum_step_hafnia_less_silica_eV": -0.562, "slab_gap_eV": 0.076, "highest_filled_state_shares": {"O": 0.45, "Si": 0.0, "Hf": 0.01, "P": 0.01, "Tc": 0.53}, "lowest_empty_state_shares": {"O": 0.48, "Si": 0.0, "Hf": 0.01, "P": 0.01, "Tc": 0.5}, "threshold_shift_V": -1.128, "largest_force_left_eV_per_angstrom": 0.219, "dopants": {"P": {"effective_coordination_number": 3.92, "oxygen_bond_angstrom": 1.537, "share_of_its_oxygens_on_Si": 0.07, "share_of_its_oxygens_on_Hf": 0.67}, "Tc": {"effective_coordination_number": 3.62, "oxygen_bond_angstrom": 1.724, "share_of_its_oxygens_on_Si": 0.06, "share_of_its_oxygens_on_Hf": 0.19}}, "Si_O_Si_bridges": 47, "oxygens_on_one_Si": 2, "O_O_bonds": 1}, "structure_from_the_learned_potentials": {"cell_angstrom": [10.5, 10.5, 31.0], "elements": "O O O O O O O O O Si O O Si Si O Si Si Si O O O O O O O Si O O O O O Si O O O O O O O O O O Si Si Si O Si O O O Si O O O Si Si O O Si Si Si O Si O Si Si O O Si O Si Si O Hf O O O O O O O Hf Hf O O O Hf Hf O Hf O O O Hf Hf O Hf O O O Hf O O O O O O Hf O O O O Hf O O Hf O Hf Hf O O O O Hf O Hf O O O O O Hf O Hf Hf O Hf Hf O Hf O Hf O O O O P Tc O Tc O O O O O P O O O O O O O O O O P O O O O P O Tc Tc O", "tags": "10010001001010111010110111011000110111100011001000000010111011111011000022212112122111212112221111111212121121222111112212211211122222122122212211111111111111111111111111111111", "positions_angstrom": [[2.427, 2.573, 9.992], [7.977, 2.748, 6.677], [0.426, 9.484, 7.259], [3.964, 6.65, 16.013], [2.584, 2.646, 5.549], [4.185, 0.449, 6.011], [9.515, 9.741, 5.073], [1.57, 5.793, 9.639], [2.039, 4.202, 7.576], [7.746, 1.691, 7.873], [0.13, 9.821, 12.067], [6.371, 1.012, 7.416], [2.62, 1.128, 9.265], [0.568, 9.525, 5.633], [5.807, 4.353, 12.652], [5.287, 5.001, 9.421], [1.572, 5.867, 11.242], [9.56, 9.828, 8.047], [6.444, 10.228, 10.089], [1.297, 8.131, 5.136], [8.59, 6.14, 9.931], [4.116, 0.571, 9.494], [8.597, 4.931, 5.436], [8.634, 8.232, 11.622], [7.519, 2.087, 9.443], [2.308, 2.892, 11.589], [0.085, 3.268, 6.048], [7.934, 5.929, 12.417], [5.508, 6.207, 10.479], [8.351, 9.051, 7.292], [9.152, 0.88, 7.877], [5.559, 10.349, 6.669], [3.756, 2.722, 12.321], [0.099, 6.438, 11.681], [2.138, 6.81, 7.311], [1.723, 0.097, 10.171], [9.674, 9.419, 9.592], [6.23, 1.892, 11.729], [1.703, 4.359, 11.83], [9.245, 4.48, 8.019], [2.243, 1.184, 7.702], [7.773, 6.522, 7.387], [8.988, 6.665, 11.404], [4.509, 7.182, 11.33], [9.147, 3.828, 6.511], [1.614, 5.299, 5.253], [5.212, 3.147, 11.751], [8.038, 7.598, 5.05], [1.598, 0.23, 5.3], [6.657, 4.666, 8.646], [1.607, 3.85, 6.057], [4.051, 5.562, 8.569], [10.165, 6.702, 6.416], [6.602, 9.758, 5.529], [7.139, 1.079, 10.659], [1.216, 6.734, 5.976], [1.343, 1.738, 12.217], [5.375, 7.045, 12.75], [5.036, 9.734, 9.473], [2.69, 1.112, 6.132], [6.432, 5.798, 12.989], [2.958, 6.705, 11.619], [9.304, 9.621, 11.152], [4.474, 8.581, 10.499], [1.44, 0.18, 11.76], [8.066, 5.465, 8.567], [4.929, 3.668, 10.247], [8.447, 0.471, 11.39], [8.619, 6.443, 6.014], [5.19, 9.317, 7.9], [2.451, 5.576, 8.324], [8.099, 9.102, 5.68], [5.518, 3.948, 24.133], [4.048, 7.449, 25.52], [2.753, 2.202, 25.895], [4.762, 4.28, 21.223], [5.195, 9.198, 25.946], [9.803, 7.386, 20.665], [10.243, 4.36, 21.702], [8.048, 3.95, 23.943], [8.465, 0.125, 14.366], [6.635, 5.698, 24.424], [1.384, 2.202, 24.42], [1.012, 0.603, 20.621], [7.202, 5.707, 22.199], [4.901, 2.905, 18.463], [1.385, 9.2, 24.418], [5.004, 8.322, 16.867], [10.446, 2.198, 25.947], [2.705, 0.426, 21.717], [1.993, 7.96, 19.93], [2.754, 9.203, 25.893], [2.752, 5.705, 25.894], [4.048, 0.449, 25.523], [8.237, 3.819, 21.799], [3.97, 1.898, 21.267], [2.897, 3.866, 21.755], [3.997, 9.319, 21.983], [2.181, 5.275, 14.47], [7.023, 4.004, 20.154], [5.45, 9.017, 20.559], [2.798, 7.45, 23.936], [1.444, 9.096, 22.219], [5.193, 5.698, 25.945], [4.487, 7.084, 20.873], [8.003, 5.702, 25.899], [6.783, 2.296, 22.245], [5.714, 2.381, 20.36], [0.268, 3.951, 24.134], [6.956, 7.511, 20.286], [0.269, 7.451, 24.132], [10.447, 9.2, 25.946], [9.299, 7.45, 25.526], [9.631, 4.326, 20.34], [9.011, 2.9, 14.732], [5.936, 5.725, 20.453], [9.268, 9.447, 22.026], [0.119, 9.186, 20.497], [4.047, 3.948, 25.524], [8.049, 0.45, 23.941], [9.191, 1.974, 21.611], [8.005, 2.202, 25.9], [8.05, 7.449, 23.941], [0.387, 2.562, 20.517], [1.629, 2.275, 22.341], [6.636, 2.201, 24.425], [3.33, 4.201, 17.062], [6.203, 0.407, 20.615], [8.154, 4.99, 16.535], [2.798, 0.451, 23.937], [5.52, 0.451, 24.133], [9.301, 0.449, 25.524], [0.27, 0.45, 24.129], [1.384, 5.702, 24.42], [2.803, 7.544, 21.831], [5.195, 2.199, 25.95], [6.636, 9.2, 24.423], [7.917, 0.421, 21.798], [5.522, 7.449, 24.132], [9.298, 3.95, 25.527], [8.004, 9.203, 25.898], [8.263, 7.606, 21.825], [2.796, 3.951, 23.939], [10.446, 5.701, 25.948], [6.492, 6.806, 16.856], [6.588, 9.391, 15.953], [4.709, 4.213, 17.773], [7.584, 0.316, 15.77], [1.6, 8.312, 14.726], [9.598, 4.287, 15.478], [4.931, 5.448, 18.605], [6.787, 9.104, 22.281], [3.097, 8.514, 17.637], [6.675, 5.706, 14.633], [8.737, 0.409, 17.219], [8.693, 1.082, 18.686], [2.096, 5.712, 22.239], [3.304, 10.046, 19.632], [1.96, 3.651, 20.066], [1.716, 0.486, 15.213], [5.762, 4.359, 16.531], [0.977, 9.57, 18.518], [5.552, 8.954, 18.544], [2.642, 10.006, 12.694], [9.939, 5.449, 14.326], [7.364, 1.758, 18.827], [6.756, 5.524, 16.146], [4.079, 9.478, 15.263], [1.298, 6.462, 16.846], [8.862, 10.41, 19.705], [9.905, 1.995, 18.732], [2.377, 9.076, 18.855], [0.53, 3.932, 16.315], [2.513, 9.698, 14.51], [2.52, 5.633, 16.072], [6.566, 1.638, 15.638]]}, "structure_after_r2SCAN": {"cell_angstrom": [10.5, 10.5, 31.0], "elements": "O O O O O O O O O Si O O Si Si O Si Si Si O O O O O O O Si O O O O O Si O O O O O O O O O O Si Si Si O Si O O O Si O O O Si Si O O Si Si Si O Si O Si Si O O Si O Si Si O Hf O O O O O O O Hf Hf O O O Hf Hf O Hf O O O Hf Hf O Hf O O O Hf O O O O O O Hf O O O O Hf O O Hf O Hf Hf O O O O Hf O Hf O O O O O Hf O Hf Hf O Hf Hf O Hf O Hf O O O O P Tc O Tc O O O O O P O O O O O O O O O O P O O O O P O Tc Tc O", "tags": "10010001001010111010110111011000110111100011001000000010111011111011000022212112122111212112221111111212121121222111112212211211122222122122212211111111111111111111111111111111", "positions_angstrom": [[2.445, 2.603, 9.978], [7.977, 2.748, 6.677], [0.426, 9.484, 7.259], [3.806, 7.089, 16.112], [2.584, 2.646, 5.549], [4.185, 0.449, 6.011], [9.515, 9.741, 5.073], [1.568, 5.777, 9.635], [2.039, 4.202, 7.576], [7.746, 1.691, 7.873], [0.145, 9.839, 12.042], [6.371, 1.012, 7.416], [2.628, 1.153, 9.271], [0.568, 9.525, 5.633], [5.789, 4.395, 12.68], [5.292, 5.026, 9.432], [1.578, 5.891, 11.245], [9.56, 9.828, 8.047], [6.448, 10.26, 10.079], [1.297, 8.131, 5.136], [8.606, 6.162, 9.905], [4.134, 0.609, 9.46], [8.597, 4.931, 5.436], [8.635, 8.25, 11.601], [7.528, 2.101, 9.434], [2.307, 2.916, 11.584], [0.085, 3.268, 6.048], [7.908, 5.943, 12.362], [5.509, 6.263, 10.442], [8.351, 9.051, 7.292], [9.152, 0.88, 7.877], [5.559, 10.349, 6.669], [3.754, 2.715, 12.311], [0.096, 6.455, 11.66], [2.138, 6.81, 7.311], [1.747, 0.115, 10.168], [9.674, 9.43, 9.587], [6.246, 1.936, 11.725], [1.744, 4.395, 11.836], [9.245, 4.48, 8.019], [2.243, 1.184, 7.702], [7.773, 6.522, 7.387], [8.986, 6.68, 11.396], [4.511, 7.22, 11.317], [9.147, 3.828, 6.511], [1.614, 5.299, 5.253], [5.211, 3.182, 11.783], [8.038, 7.598, 5.05], [1.598, 0.23, 5.3], [6.657, 4.666, 8.646], [1.607, 3.85, 6.057], [4.051, 5.562, 8.569], [10.165, 6.702, 6.416], [6.602, 9.758, 5.529], [7.142, 1.105, 10.666], [1.216, 6.734, 5.976], [1.296, 1.784, 12.16], [5.373, 7.082, 12.718], [5.039, 9.766, 9.473], [2.69, 1.112, 6.132], [6.429, 5.845, 12.999], [2.959, 6.746, 11.57], [9.312, 9.639, 11.155], [4.47, 8.621, 10.485], [1.454, 0.214, 11.765], [8.066, 5.465, 8.567], [4.939, 3.711, 10.277], [8.45, 0.488, 11.386], [8.619, 6.443, 6.014], [5.19, 9.317, 7.9], [2.451, 5.576, 8.324], [8.099, 9.102, 5.68], [5.436, 4.515, 24.15], [3.966, 8.016, 25.538], [2.671, 2.769, 25.913], [4.669, 4.839, 21.226], [5.113, 9.766, 25.963], [9.752, 7.949, 20.716], [10.141, 4.933, 21.694], [7.966, 4.517, 23.96], [8.556, 0.153, 14.47], [6.553, 6.266, 24.441], [1.302, 2.769, 24.438], [0.919, 1.176, 20.647], [7.118, 6.264, 22.22], [4.75, 3.478, 18.537], [1.303, 9.768, 24.436], [4.862, 8.671, 16.876], [10.364, 2.766, 25.964], [2.613, 0.995, 21.728], [1.957, 8.559, 19.929], [2.672, 9.77, 25.91], [2.67, 6.272, 25.912], [3.966, 1.016, 25.54], [8.136, 4.374, 21.818], [3.878, 2.467, 21.322], [2.803, 4.431, 21.77], [3.892, 9.879, 21.971], [1.952, 5.784, 14.486], [6.927, 4.552, 20.179], [5.364, 9.552, 20.569], [2.716, 8.018, 23.953], [1.351, 9.666, 22.24], [5.111, 6.265, 25.963], [4.426, 7.616, 20.977], [7.92, 6.268, 25.917], [6.689, 2.852, 22.26], [5.6, 2.94, 20.364], [0.186, 4.518, 24.151], [6.9, 8.06, 20.324], [0.187, 8.018, 24.15], [10.364, 9.767, 25.963], [9.217, 8.017, 25.543], [9.514, 4.889, 20.348], [9.174, 2.766, 15.389], [5.852, 6.28, 20.455], [9.176, 10.017, 22.035], [0.033, 9.758, 20.508], [3.965, 4.515, 25.541], [7.966, 1.017, 23.959], [9.097, 2.54, 21.629], [7.922, 2.769, 25.918], [7.968, 8.016, 23.959], [0.283, 3.135, 20.518], [1.522, 2.85, 22.357], [6.554, 2.768, 24.443], [3.21, 4.757, 17.108], [6.098, 0.95, 20.62], [8.102, 5.288, 16.606], [2.716, 1.018, 23.954], [5.438, 1.018, 24.151], [9.219, 1.016, 25.542], [0.187, 1.017, 24.147], [1.301, 6.269, 24.437], [2.704, 8.104, 21.833], [5.113, 2.766, 25.968], [6.554, 9.767, 24.44], [7.82, 0.986, 21.802], [5.44, 8.016, 24.15], [9.216, 4.517, 25.545], [7.922, 9.77, 25.916], [8.189, 8.166, 21.849], [2.714, 4.518, 23.957], [10.363, 6.268, 25.966], [6.479, 7.212, 16.674], [6.556, 9.828, 16.115], [4.58, 4.766, 17.785], [7.598, 0.657, 15.746], [1.532, 8.738, 14.954], [9.585, 4.359, 15.784], [4.884, 6.012, 18.599], [6.704, 9.669, 22.308], [2.964, 9.16, 17.59], [6.704, 5.824, 14.613], [8.619, 0.86, 17.29], [8.572, 1.623, 18.691], [1.996, 6.277, 22.267], [3.214, 10.663, 19.615], [1.865, 4.209, 20.09], [1.847, 0.979, 15.125], [5.675, 4.777, 16.584], [0.87, 10.158, 18.548], [5.401, 9.26, 18.592], [2.649, 10.103, 12.715], [9.78, 5.171, 14.324], [7.249, 2.311, 18.826], [6.738, 5.851, 16.14], [4.158, 9.871, 15.251], [1.109, 7.031, 16.965], [8.75, 10.987, 19.754], [9.773, 2.553, 18.729], [2.288, 9.687, 18.843], [0.593, 4.45, 16.586], [2.516, 10.043, 14.592], [2.238, 6.142, 16.11], [6.589, 1.915, 15.296]]}, "run_times": ["melt and quench of 2 cells with the learned potential PET-MAD, 64 runs (176 atoms): 3,109 to 8,227 s each on 4 vCPUs (AMD EPYC, Intel Xeon).", "r²SCAN relaxation, 126 runs (176 atoms): 161 to 2,006 s each on 16 vCPUs (AMD EPYC, Intel Xeon).", "HSE06 single point, 3 runs (176 atoms): 823 to 1,023 s each on 16 vCPUs (AMD EPYC)."]}